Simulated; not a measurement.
{"material": "amorphous Al₂O₃", "defect": "Pt in place of Al", "method": "These results are calculated by density functional theory, in the hybrid HSE06 unless a key names another functional. The film is modelled by 6 periodic cells, with no surface, which were chosen from 8 for a low energy and a wide gap. First the learned potential PET-MAD-S 1.6 quenched them from the melt at about 60 K/ps, with springs to keep hot anions from pairing. r²SCAN then aged each by keeping whichever of over 100 local disturbances lowered it, and r²SCAN+rVV10 relaxed it to zero stress. Plain r²SCAN then relaxed its atoms once more. Each site is a random Al atom of a cell. The film only relaxes about the defect, and isn't melted or annealed with it, so an impurity that was there during growth may be bonded otherwise. Our plane-wave PAW DFT code relaxed each charge at fixed volume and spin, first in r²SCAN (500 eV) from distorted starts and from the neighbouring charges' structures, and then in HSE06 (450 eV) from the best of those, at the k-point (¼, ¼, ¼), with Γ too for the band edges. Spin–orbit coupling and zero-point motion are left out. Charged cells have Kumagai and Oba's correction, and vertical levels that of Gake et al., both in our own code, with the film's dielectric constants from perturbation theory in r²SCAN, at Γ in one to three of its cells.", "known_error": "In our tests, mostly on vacancies, H and main-group guests in oxides and nitrides, a site's thermodynamic level in HSE06 moved by 0.05 eV in VASP at the same structures (root mean square), by 0.2 in a cell four times as large, and by 0.2 with 60% more starts, which moved a mean of six sites by 0.1. Most hardly moved, and a few by 1 eV or more. Those starts moved HSE06's vertical levels by 0.4 eV, and formation energies in both HSE06 and r²SCAN by 0.2, apart from two sites in Si₃N₄. Where we compared them, HSE06's gaps of such cells lay from about 1.5 eV under measured ones (SiO₂ and AlN) to about 1 over (Nb₂O₅), so whether a level near an edge is in a real film's gap isn't settled.", "check_against_measurements": "In HSE06, eleven vertical levels in amorphous oxides were 0.9 eV from measured absorption, photoemission and detrapping energies (root mean square), which misses our bar of 0.6, though an absorption also has the attraction that these leave out. The error in a change was 1.2 eV, against 2.1 for predicting none. HSE06's thermodynamic levels in two silicate glasses failed against redox potentials in melts: under 80% of pairs were in order, and changes were worse than predicting none. A melt compensates each charge and these cells don't, and the errors follow the defect's charge, by about 1 eV for each unit.", "definitions": "A level is the Fermi level at which two relaxed charges are equal in energy, whatever barrier lies between them. A vertical level keeps the atoms of its first charge, and has no attraction between electron and hole. Each method's edges are its own highest filled and lowest empty levels of the same cell with nothing added. They can be tail states, and they and the film's own traps can lie on the miscoordinated atoms that a fast quench leaves. U is the level at which a charge gains an electron less that at which it loses one. It is given only at sites where every carrier is on or beside the defect, and the spin on the Pt changes in both steps with no bond between anions made or broken, so its mean needn't be the difference of the mean levels. A carrier counts as spread if under about half of it lies in a sphere of 15 atoms' volume. So small a cell can't hold a shallow, hydrogen-like state. A state with no unpaired electron is spin-restricted. Each method has its own state of each charge, which is the lowest that it found, except that one with a spread carrier has to be 0.7 eV lower to count, and one with a carrier trapped elsewhere 0.5 eV. Charges that weren't tried can be lower, as the film itself can trap further carriers. A bond is any contact within 0.45 Å of the covalent radii's sum that no third atom bridges at over 80°. Formation energies have the Fermi level at the method's own valence edge, and exchange atoms with fcc Pt and fcc Al. They leave out what the glass itself gained, where undoing the defect shows a gain. If the Pt held all the change, its formal valence would be the charge plus 3. An atom's spin or share is that in its Voronoi cell.", "charges_tried": ["+1", "0", "−1", "−2", "−3"], "site": "6 of 6", "place_angstrom": [7.67, 2.97, 0.29], "bonds_of_the_Al_that_was_there_in_r2scan": "O at 1.74, O at 1.77, O at 1.77, O at 1.80 Å", "the_host_cells_atoms_by_number_of_bonds_in_r2scan": {"Al": {"4": 23, "5": 18, "6": 3}, "O": {"2": 2, "3": 60, "4": 4}}, "structure_before_relaxing_made_from_the_r2scan_host": {"lattice_angstrom": [[10.379, -0.126, -0.168], [-0.122, 10.994, 0.298], [-0.164, 0.294, 10.325]], "positions_angstrom": {"Al1": [9.37, 5.5, 9.98], "Al2": [4.65, 4.14, 8.92], "Al3": [6.24, 9.67, 0.53], "Al4": [5.31, 1.0, 8.33], "Al5": [2.15, 4.43, 6.67], "Al6": [9.16, 10.41, 7.39], "Al7": [10.15, 7.38, 1.06], "Al8": [6.72, 7.25, 6.27], "Al9": [5.57, 5.66, 3.26], "Al10": [0.75, 8.6, 6.04], "Al11": [1.83, 10.7, 7.97], "Al12": [3.55, 9.36, 9.43], "Al13": [1.16, 7.33, 8.89], "Al14": [2.05, 1.73, 5.33], "Al15": [7.47, 1.43, 6.8], "Al16": [10.28, 11.08, 3.56], "Al17": [8.65, 8.2, 3.78], "Al18": [3.04, 5.98, 4.01], "Al19": [3.95, 3.55, 1.84], "Al20": [4.0, 6.62, 7.93], "Al21": [2.92, 0.42, 2.65], "Al22": [0.22, 1.63, 0.87], "Al23": [8.01, 4.48, 5.14], "Al24": [8.55, 0.62, 9.44], "Al25": [1.61, 8.7, 3.57], "Al26": [1.1, 4.72, 2.21], "Al27": [7.91, 8.29, 9.04], "Al28": [9.87, 2.8, 3.22], "Al29": [7.86, 5.78, 2.03], "Al30": [0.35, 6.05, 4.68], "Al31": [4.38, 8.55, 2.34], "Al32": [7.7, 0.39, 2.15], "Al33": [0.78, 10.07, 10.88], "Al34": [10.03, 5.36, 7.37], "Al35": [4.69, 3.72, 5.64], "Al36": [6.99, 10.04, 4.84], "Al37": [2.98, 2.4, 10.17], "Al38": [3.97, 9.02, 6.15], "Al39": [5.11, 0.81, 4.88], "Al40": [5.52, 6.89, 0.17], "Al41": [7.06, 4.31, 7.69], "Al42": [6.58, 2.65, 3.2], "Al43": [0.52, 2.28, 8.1], "O44": [4.55, 5.19, 4.71], "O45": [7.18, 8.22, 4.81], "O46": [6.41, 8.48, 9.95], "O47": [0.77, 9.97, 4.61], "O48": [6.97, 5.53, 6.29], "O49": [1.69, 1.3, 7.05], "O50": [0.57, 3.09, 1.83], "O51": [8.92, 2.34, 10.09], "O52": [8.6, 4.95, 8.4], "O53": [5.81, 9.51, 2.21], "O54": [10.44, 4.52, 3.46], "O55": [5.61, 1.06, 6.58], "O56": [8.2, 3.13, 3.87], "O57": [7.76, 3.13, 6.46], "O58": [5.17, 9.98, 5.28], "O59": [2.89, 7.78, 8.69], "O60": [2.81, 4.63, 2.67], "O61": [3.76, 3.77, 0.11], "O62": [8.71, 7.18, 10.12], "O63": [7.9, 10.87, 6.22], "O64": [0.64, 3.85, 7.33], "O65": [8.39, 4.48, 0.94], "O66": [7.63, 10.67, 0.83], "O67": [3.2, 5.08, 7.87], "O68": [5.5, 3.97, 2.48], "O69": [1.29, 2.3, 9.73], "O70": [0.74, 8.18, -0.24], "O71": [4.92, 7.58, 6.72], "O72": [1.93, 5.6, 5.42], "O73": [5.42, 2.56, 4.56], "O74": [4.33, 7.06, 3.25], "O75": [9.32, 1.2, 2.35], "O76": [6.41, 3.8, 9.38], "O77": [3.05, 9.62, 2.83], "O78": [6.94, 1.99, 1.59], "O79": [3.31, 0.85, 4.36], "O80": [7.06, 1.18, 8.53], "O81": [4.19, 8.06, 0.6], "O82": [9.46, 1.14, 7.66], "O83": [2.98, 3.16, 5.77], "O84": [8.5, 10.0, 3.59], "O85": [2.47, 8.45, 5.41], "O86": [6.21, 6.28, 1.62], "O87": [0.34, 5.85, 1.19], "O88": [2.14, 10.47, 9.74], "O89": [10.05, 7.63, 4.68], "O90": [1.61, 6.89, 3.4], "O91": [10.93, 8.78, 1.91], "O92": [3.58, 1.74, 1.61], "O93": [5.32, 3.91, 7.24], "O94": [10.02, 11.2, 10.48], "O95": [4.12, 2.17, 8.88], "O96": [3.39, 10.0, 7.56], "O97": [0.5, 5.73, 9.14], "O98": [4.87, 10.58, 9.69], "O99": [1.16, 11.48, 2.37], "O100": [6.63, 0.63, 3.67], "O101": [5.1, 6.08, 9.18], "O102": [7.79, 7.94, 7.4], "O103": [0.53, 7.24, 7.24], "O104": [0.4, 9.88, 7.29], "O105": [7.31, 5.49, 3.72], "O106": [0.53, 1.77, 4.43], "O107": [8.49, 9.93, 8.92], "O108": [8.81, 7.24, 2.33], "O109": [9.52, 5.26, 5.68], "Pt110": [7.67, 2.97, 0.29]}}, "gap_in_hse06_ev": 5.28, "gap_in_r2scan_ev": 4.16, "levels": [{"charges": "+1/0", "above_valence_edge_in_hse06_ev": 2.2, "below_conduction_edge_in_hse06_ev": 3.07, "above_valence_edge_in_r2scan_ev": 1.4}, {"charges": "0/−1", "above_valence_edge_in_hse06_ev": 2.81, "below_conduction_edge_in_hse06_ev": 2.47, "above_valence_edge_in_r2scan_ev": 2.06}, {"charges": "−1/−2", "above_valence_edge_in_hse06_ev": 4.49, "below_conduction_edge_in_hse06_ev": 0.79, "above_valence_edge_in_r2scan_ev": 3.61}, {"charges": "−2/−3", "above_valence_edge_in_hse06_ev": 4.04, "below_conduction_edge_in_hse06_ev": 1.24, "above_valence_edge_in_r2scan_ev": 2.93}, {"charges": "−1/−3", "above_valence_edge_in_hse06_ev": 4.26, "below_conduction_edge_in_hse06_ev": 1.01, "above_valence_edge_in_r2scan_ev": 3.27}], "vertical_levels": [{"from_charge": "+1", "to_charge": "0", "above_valence_edge_in_hse06_ev": 4.5, "below_conduction_edge_in_hse06_ev": 0.77}, {"from_charge": "0", "to_charge": "+1", "above_valence_edge_in_hse06_ev": 0.28, "below_conduction_edge_in_hse06_ev": 5.0}, {"from_charge": "0", "to_charge": "−1", "above_valence_edge_in_hse06_ev": 4.3, "below_conduction_edge_in_hse06_ev": 0.98}, {"from_charge": "−1", "to_charge": "0", "above_valence_edge_in_hse06_ev": 1.52, "below_conduction_edge_in_hse06_ev": 3.76}, {"from_charge": "−2", "to_charge": "−1", "above_valence_edge_in_hse06_ev": 2.73, "below_conduction_edge_in_hse06_ev": 2.55}, {"from_charge": "−2", "to_charge": "−3", "above_valence_edge_in_hse06_ev": 6.65, "below_conduction_edge_in_hse06_ev": -1.37, "notes_on_hse06": ["Here it lies within the conduction band."]}, {"from_charge": "−3", "to_charge": "−2", "above_valence_edge_in_hse06_ev": 2.45, "below_conduction_edge_in_hse06_ev": 2.82}], "u_by_charge_in_hse06_ev": {"0": 0.6, "−1": 1.68, "−2": -0.45}, "states_in_hse06": [{"charge": "+1", "unpaired_electrons": 0, "carriers": "on or beside the defect", "lowest_of_the_charges_tried_at_fermi_levels": "below 2.20 eV", "formation_energy_in_r2scan_ev": 8.49, "correction_included_in_hse06_ev": 0.37, "bonds_of_the_added_Pt": "O at 1.97, O at 1.98, O at 1.99, O at 2.01, O at 2.04, O at 2.17 Å", "other_minima": [{"uncorrected_energy_over_this_in_hse06_ev": 0.66, "unpaired_electrons": 2}], "unpaired_electrons_tried_in_either_method": [0, 2, 4], "starts": {"HSE06": 2, "r²SCAN": 16}, "largest_force_ev_per_angstrom": 0.047, "relaxed_positions_of_atoms_that_moved_over_0.15_angstrom": {"Al1": [9.15, 5.41, 10.03], "Al2": [4.36, 4.25, 9.01], "Al4": [5.22, 1.13, 8.46], "Al13": [1.0, 7.34, 8.87], "Al19": [4.24, 3.6, 1.49], "Al26": [1.25, 4.63, 2.03], "Al30": [0.37, 6.07, 4.47], "Al34": [10.26, 5.47, 7.05], "Al37": [2.8, 2.41, 10.14], "Al41": [7.02, 4.33, 7.5], "O52": [7.94, 4.51, 8.94], "O54": [10.52, 4.53, 3.28], "O55": [5.72, 1.02, 6.75], "O59": [2.75, 7.77, 8.77], "O60": [2.96, 4.67, 2.52], "O61": [3.21, 3.86, 0.0], "O62": [8.5, 7.08, 10.31], "O65": [8.32, 4.35, 1.09], "O68": [5.5, 3.89, 2.66], "O69": [1.16, 2.17, 9.64], "O70": [0.46, 8.16, -0.31], "O72": [1.87, 5.51, 5.32], "O73": [5.6, 2.57, 4.77], "O76": [5.42, 3.87, 10.41], "O78": [6.9, 1.85, 1.61], "O80": [6.92, 1.65, 8.85], "O82": [9.31, 1.16, 7.66], "O87": [0.36, 5.76, 1.02], "O93": [5.34, 3.88, 7.46], "O95": [3.91, 2.2, 8.82], "O97": [-0.05, 5.84, 8.93], "O102": [7.85, 7.74, 7.54], "O103": [0.71, 7.21, 7.13], "O107": [8.29, 9.98, 8.87], "O108": [8.86, 7.13, 2.43], "O109": [9.51, 5.28, 5.52], "Pt110": [7.45, 2.9, 0.02]}}, {"charge": "0", "unpaired_electrons": 1, "carriers": "on or beside the defect", "lowest_of_the_charges_tried_at_fermi_levels": "above 2.20 eV and below 2.81 eV", "formation_energy_in_r2scan_ev": 9.89, "bonds_of_the_added_Pt": "O at 1.96, O at 1.96, O at 2.02, O at 2.04, O at 2.38 Å", "atoms_with_most_spin": [{"atom": "Pt110", "spin": 0.7}, {"atom": "O65", "spin": 0.14, "from_the_added_atom_angstrom": 2.4, "bonds": "Al at 1.81, Al at 1.89, Al at 1.89, Pt at 2.38 Å"}], "other_minima": [{"uncorrected_energy_over_this_in_hse06_ev": 0.36, "unpaired_electrons": 1}, {"uncorrected_energy_over_this_in_hse06_ev": 0.66, "unpaired_electrons": 3}], "unpaired_electrons_tried_in_either_method": [1, 3], "starts": {"HSE06": 3, "r²SCAN": 22}, "largest_force_ev_per_angstrom": 0.051, "relaxed_positions_of_atoms_that_moved_over_0.15_angstrom": {"Al1": [8.79, 5.24, 10.01], "Al2": [4.31, 4.25, 9.02], "Al7": [10.3, 7.23, 1.18], "Al8": [6.88, 7.27, 6.48], "Al10": [0.88, 8.25, 6.3], "Al11": [1.81, 10.57, 7.88], "Al13": [0.96, 6.97, 9.29], "Al16": [10.36, 11.34, 3.5], "Al17": [9.04, 8.49, 3.98], "Al19": [4.22, 3.65, 1.52], "Al20": [3.89, 6.73, 8.03], "Al21": [2.99, 0.53, 2.58], "Al26": [1.36, 4.69, 1.83], "Al27": [8.21, 8.24, 9.28], "Al28": [9.47, 3.24, 2.51], "Al29": [7.95, 6.02, 2.07], "Al30": [0.35, 6.05, 4.46], "Al32": [7.59, 0.27, 2.13], "Al33": [0.56, 9.92, 10.61], "Al34": [10.16, 5.3, 7.16], "Al37": [2.82, 2.41, 10.18], "Al41": [6.92, 4.28, 7.44], "O45": [7.49, 8.34, 5.19], "O46": [6.57, 8.47, 10.02], "O47": [0.25, 9.75, 4.11], "O50": [0.53, 3.18, 1.52], "O52": [7.6, 4.48, 8.99], "O54": [10.47, 4.73, 3.01], "O59": [2.69, 7.7, 8.94], "O60": [2.97, 4.69, 2.53], "O61": [3.12, 3.87, 0.02], "O62": [8.52, 6.89, 10.63], "O65": [8.52, 4.38, 1.34], "O68": [5.51, 3.98, 2.66], "O69": [1.19, 2.1, 9.66], "O70": [0.05, 8.11, -0.49], "O72": [1.88, 5.52, 5.27], "O73": [5.49, 2.6, 4.74], "O76": [5.29, 3.87, 10.47], "O78": [6.73, 1.79, 1.67], "O80": [6.97, 1.35, 8.54], "O81": [4.32, 8.14, 0.62], "O84": [8.19, 10.0, 3.51], "O85": [2.41, 8.6, 5.45], "O87": [1.05, 6.09, 0.76], "O88": [1.97, 10.29, 9.63], "O89": [10.12, 7.48, 5.0], "O91": [11.3, 8.64, 1.59], "O93": [5.25, 3.88, 7.42], "O94": [9.89, 11.1, 10.52], "O95": [3.95, 2.18, 8.88], "O96": [3.37, 9.85, 7.6], "O97": [-0.29, 5.56, 9.07], "O99": [1.21, 11.63, 2.35], "O101": [4.96, 6.13, 9.25], "O102": [7.95, 7.38, 7.82], "O103": [0.81, 6.9, 7.44], "O104": [0.37, 9.75, 7.18], "O105": [7.36, 5.65, 3.74], "O106": [0.64, 1.59, 4.57], "O107": [8.38, 9.94, 8.75], "O108": [9.14, 7.31, 2.59], "O109": [9.58, 5.09, 5.54], "Pt110": [7.26, 2.81, 0.08]}}, {"charge": "−1", "unpaired_electrons": 0, "carriers": "on or beside the defect", "lowest_of_the_charges_tried_at_fermi_levels": "above 2.81 eV and below 4.26 eV", "formation_energy_in_r2scan_ev": 11.95, "correction_included_in_hse06_ev": 0.05, "bonds_of_the_added_Pt": "O at 1.95, O at 1.98, O at 2.05, O at 2.05 Å", "other_minima": [{"uncorrected_energy_over_this_in_hse06_ev": 0.47, "unpaired_electrons": 0}, {"uncorrected_energy_over_this_in_hse06_ev": 0.74, "unpaired_electrons": 2}], "unpaired_electrons_tried_in_either_method": [0, 2], "starts": {"HSE06": 3, "r²SCAN": 23}, "largest_force_ev_per_angstrom": 0.015, "relaxed_positions_of_atoms_that_moved_over_0.15_angstrom": {"Al1": [8.75, 5.22, 10.07], "Al2": [4.32, 4.25, 9.03], "Al7": [10.29, 7.24, 1.14], "Al8": [6.87, 7.25, 6.45], "Al10": [0.89, 8.22, 6.32], "Al11": [1.82, 10.56, 7.87], "Al13": [0.97, 6.95, 9.31], "Al15": [7.32, 1.38, 6.7], "Al16": [10.37, 11.35, 3.5], "Al17": [9.05, 8.5, 3.98], "Al19": [4.23, 3.67, 1.52], "Al20": [3.9, 6.73, 8.02], "Al21": [2.99, 0.54, 2.57], "Al25": [1.61, 8.79, 3.44], "Al26": [1.38, 4.69, 1.85], "Al27": [8.15, 8.23, 9.25], "Al28": [9.49, 3.29, 2.52], "Al29": [7.96, 6.08, 2.1], "Al30": [0.38, 6.04, 4.5], "Al33": [0.56, 9.92, 10.59], "Al34": [10.15, 5.27, 7.22], "Al37": [2.83, 2.41, 10.2], "Al41": [6.92, 4.24, 7.45], "O45": [7.47, 8.32, 5.14], "O47": [0.25, 9.76, 4.1], "O50": [0.54, 3.19, 1.51], "O52": [7.58, 4.53, 8.99], "O54": [10.62, 4.64, 3.14], "O55": [5.47, 1.02, 6.61], "O56": [8.15, 3.23, 3.74], "O59": [2.69, 7.69, 8.92], "O60": [3.0, 4.71, 2.54], "O61": [3.1, 3.88, 0.04], "O62": [8.49, 6.95, 10.58], "O65": [8.74, 4.59, 1.47], "O68": [5.52, 4.02, 2.67], "O69": [1.22, 2.09, 9.67], "O70": [0.11, 8.09, -0.49], "O73": [5.48, 2.6, 4.7], "O76": [5.28, 3.92, 10.49], "O78": [6.72, 1.79, 1.67], "O84": [8.2, 10.0, 3.49], "O85": [2.41, 8.6, 5.47], "O87": [1.06, 6.09, 0.8], "O88": [1.97, 10.29, 9.63], "O89": [10.12, 7.48, 5.01], "O91": [11.3, 8.64, 1.58], "O93": [5.24, 3.88, 7.41], "O94": [9.9, 11.1, 10.54], "O96": [3.39, 9.83, 7.61], "O97": [-0.3, 5.55, 9.12], "O99": [1.21, 11.64, 2.36], "O101": [4.97, 6.15, 9.25], "O102": [7.93, 7.41, 7.77], "O103": [0.8, 6.87, 7.47], "O104": [0.39, 9.74, 7.17], "O105": [7.36, 5.69, 3.77], "O106": [0.64, 1.57, 4.6], "O107": [8.44, 9.9, 8.78], "O108": [9.17, 7.33, 2.58], "O109": [9.58, 5.09, 5.57], "Pt110": [7.22, 2.83, 0.06]}}, {"charge": "−2", "unpaired_electrons": 1, "carriers": "on or beside the defect", "formation_energy_in_r2scan_ev": 15.56, "correction_included_in_hse06_ev": 0.42, "bonds_of_the_added_Pt": "O at 1.96, O at 1.97, O at 2.32 Å", "atoms_with_most_spin": [{"atom": "Pt110", "spin": 0.72}, {"atom": "O65", "spin": 0.1, "from_the_added_atom_angstrom": 2.3, "bonds": "Al at 1.72, Al at 1.78, Pt at 2.32 Å"}], "other_minima": [{"uncorrected_energy_over_this_in_hse06_ev": 0.26, "unpaired_electrons": 1}], "unpaired_electrons_tried_in_either_method": [1, 3], "starts": {"HSE06": 3, "r²SCAN": 19}, "largest_force_ev_per_angstrom": 0.023, "relaxed_positions_of_atoms_that_moved_over_0.15_angstrom": {"Al32": [7.66, 0.26, 2.31], "Al36": [6.96, 9.92, 5.07], "Al42": [6.55, 2.83, 3.16], "Al43": [0.19, 2.47, 8.45], "O51": [9.39, 2.39, 9.68], "O63": [7.95, 10.74, 6.32], "O68": [5.39, 4.08, 2.57], "O69": [1.46, 2.21, 9.74], "O76": [6.38, 4.18, 9.18], "O78": [6.56, 1.6, 1.95], "O82": [9.49, 1.15, 7.48], "O100": [6.72, 0.4, 3.93], "O101": [4.96, 6.21, 9.21], "O102": [7.61, 7.96, 7.44], "Pt110": [6.91, 2.86, 0.48]}}, {"charge": "−3", "unpaired_electrons": 0, "carriers": "on or beside the defect", "lowest_of_the_charges_tried_at_fermi_levels": "above 4.26 eV", "formation_energy_in_r2scan_ev": 18.48, "correction_included_in_hse06_ev": 0.96, "bonds_of_the_added_Pt": "O at 1.96, O at 2.08, O at 2.35, Al at 2.40, Al at 2.52 Å", "unpaired_electrons_tried_in_either_method": [0, 2], "starts": {"HSE06": 1, "r²SCAN": 17}, "largest_force_ev_per_angstrom": 0.039, "relaxed_positions_of_atoms_that_moved_over_0.15_angstrom": {"Al1": [8.8, 4.97, 9.91], "Al2": [4.37, 4.21, 8.95], "Al6": [8.95, 9.93, 7.37], "Al7": [10.26, 7.11, 1.03], "Al8": [6.91, 7.28, 6.33], "Al10": [0.87, 8.02, 6.38], "Al11": [1.77, 10.41, 7.75], "Al12": [3.4, 9.29, 9.49], "Al13": [1.08, 6.71, 9.33], "Al16": [10.39, 11.32, 3.46], "Al17": [9.06, 8.47, 3.89], "Al19": [4.32, 3.65, 1.44], "Al21": [3.04, 0.54, 2.56], "Al25": [1.51, 8.8, 3.09], "Al26": [1.42, 4.68, 1.86], "Al27": [8.22, 8.07, 9.24], "Al28": [9.52, 3.28, 2.54], "Al29": [7.96, 5.96, 2.03], "Al33": [0.22, 9.82, 10.29], "Al34": [9.97, 5.09, 7.4], "Al43": [0.5, 2.04, 8.01], "O45": [7.42, 8.26, 4.92], "O46": [6.57, 8.49, 9.95], "O47": [0.29, 9.71, 3.98], "O49": [1.74, 1.08, 7.0], "O50": [0.61, 3.18, 1.53], "O51": [9.01, 2.34, 9.81], "O52": [8.38, 5.34, 8.16], "O54": [10.64, 4.66, 3.12], "O59": [2.72, 7.64, 8.86], "O60": [3.04, 4.7, 2.52], "O61": [3.17, 3.84, -0.01], "O62": [8.46, 6.77, 10.5], "O63": [7.81, 10.71, 6.26], "O64": [0.66, 3.67, 7.31], "O65": [8.77, 4.49, 1.44], "O68": [5.55, 4.04, 2.62], "O69": [1.27, 2.04, 9.61], "O70": [0.07, 7.79, -0.63], "O71": [5.04, 7.61, 6.83], "O73": [5.48, 2.63, 4.68], "O75": [9.35, 1.36, 2.24], "O76": [5.35, 3.94, 10.38], "O78": [6.81, 1.88, 1.71], "O80": [7.03, 0.82, 8.47], "O82": [9.44, 0.89, 7.58], "O84": [8.28, 10.08, 3.49], "O85": [2.47, 8.45, 5.83], "O87": [1.22, 6.14, 0.89], "O88": [1.79, 10.14, 9.51], "O89": [10.08, 7.45, 4.99], "O90": [1.68, 7.09, 3.44], "O91": [11.12, 8.63, 1.34], "O92": [3.71, 1.78, 1.47], "O93": [5.3, 3.97, 7.39], "O94": [9.94, 11.19, 10.64], "O96": [3.48, 9.92, 7.68], "O97": [0.09, 5.19, 9.37], "O98": [4.72, 10.57, 9.79], "O99": [1.27, 11.68, 2.39], "O100": [6.61, 0.66, 3.82], "O102": [8.0, 8.14, 7.48], "O103": [0.72, 6.65, 7.5], "O104": [0.3, 9.56, 7.16], "O105": [7.38, 5.63, 3.73], "O106": [0.66, 1.54, 4.57], "O107": [8.81, 9.78, 9.14], "O108": [9.15, 7.28, 2.49], "O109": [9.61, 5.03, 5.6], "Pt110": [7.3, 2.94, -0.33]}}]}